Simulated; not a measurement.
{"formula": "La3PdAu2", "space_group": "Cmmm", "property": "electric field gradients and quadrupole couplings", "method": {"name": "r²SCAN", "program": "dft", "known_error": "In our tests on 74 crystals, 83 quadrupole couplings of various elements lay typically 10% from the measured ones, and within 25% four times in five, though small ones can be far off."}, "notes": ["Spin–orbit coupling is left out, which can move the gradients at and beside Au. In our tests it moved some heavy elements' by next to nothing, and Bi's in Bi₂Se₃ by over half."], "caution": "Some of these results are doubtful; see the notes after them.", "values": {"sites": null}, "structure": {"cell": {"a": 5.253, "b": 15.977, "c": 7.48}, "sites": [["La", "4k", 0, 0, 0.2509], ["La", "8n", 0, 0.3303, 0.2416], ["Pd", "4i", 0, 0.1515, 0], ["Au", "2b", 0.5, 0, 0], ["Au", "2c", 0.5, 0, 0.5], ["Au", "4j", 0, 0.169, 0.5]], "relaxed_in": "r²SCAN", "starting_structure": "a calculated one from the Alexandria database"}, "ground_state": {"method": "r²SCAN", "program": "dft", "energy_above_hull_meV_per_atom": 77, "magnetic_order": "none"}, "notes_on_the_results": {"notes": ["The gradients are for atoms at rest. Vzz is the tensor's principal value of largest size, in 10²¹ V/m², and η its asymmetry. C_Q is the size of eQVzz/h, for ¹⁹⁷Au, which has spin 3/2 and Q = +547 mb (Stone, IAEA, INDC(NDS)-0833, 2021). A site's number counts its element's sites in the structure's order. None is given as a value, since a gradient at Au didn't settle.", "At Au1, Vzz = ±5.08 and η = 0.97, so ¹⁹⁷Au has C_Q = 67.2 MHz and its NQR line at 38.5 MHz.", "At Au2, Vzz = +6.69 along a and η = 0.86, so ¹⁹⁷Au has C_Q = 88.5 MHz and its NQR line at 49.5 MHz.", "The gradient at Au3 didn't settle, since its Vzz of about −1.69 changes by 0.53 on a coarser mesh of k-points.", "By Löwdin's projections, Au1's d orbitals hold 9.58 electrons, and dxy + dx²−y² − (dxz + dyz)/2 − dz² is −0.01, with z along the axis of Vzz; Au2's d orbitals hold 9.60 electrons, and dxy + dx²−y² − (dxz + dyz)/2 − dz² is +0.01, with z along the axis of Vzz. These counts move charge from anions to cations, so they compare only between sites with like neighbours, and to about 0.03 electron. A positive imbalance makes Vzz more positive, but uneven p orbitals, which aren't counted, often outweigh it.", "Vzz at other sites: La1 −1.34, La2 −1.84 (with η = 0.88, so of unsure sign), Pd −0.43. Vzz at Pd is unsure, since it changes much with the k-points.", "At another element's site that isn't called unsure, a coarser mesh of k-points may change the gradient by up to a quarter, or by 0.04 × 10²¹ V/m² where it is small."]}, "run_times": {"this_property": ["r²SCAN single point with electric field gradients, 2 runs (12 atoms, 800 eV cutoff): 73 s (320 k-points) and 1.9 min (576 k-points) on 16 vCPUs (Intel Xeon).", "r²SCAN single point (12 atoms, 320 k-points): 31 s on 16 vCPUs (Intel Xeon).", "Together these used 58 vCPU-minutes."]}}